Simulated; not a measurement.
{"formula": "HfTaNiSi2", "space_group": "C2/m", "property": "optical response and colour of a metal", "method": {"name": "r²SCAN", "program": "dft", "known_error": "In our tests on 21 metals, its reflectance near 633 nm missed the measured one by 4 percentage points in the median, but by 19 to 28 in copper, TiN and AuAl₂, and in an earlier test by 38 in VN."}, "notes": ["The spectrum is that of independent particles, without local fields or spin–orbit coupling. The free electrons' damping isn't calculated, but taken as 0.1 eV. The transitions between bands are smeared by 0.1 eV, and their lifetimes, which would smooth peaks and dips, are left out.", "A reflectance is a flat surface's at normal incidence, and the colour is that of its mirror reflection in daylight. They and ε are means over polarisations. The film is free-standing and has that mean ε, and the sunlight is AM1.5G. The sphere is far smaller than the wavelength, and a value for a range is a mean over photon energy.", "The lowest plasmon is taken as the first energy at which ε₁ rises through zero with an ε₂ under 2, or under 5 if that zero is sharp. The strongest peak of energy loss can lie far higher. Over 8 eV ε₁ often grazes zero, so the plasmon can be many eV wide, and another zero could have counted. Its energy hasn't been tested against measurement."], "structure": {"cell": {"a": 9.449, "b": 3.813, "c": 9.235, "beta": 118.2}, "sites": [["Hf", "4i", 0.0075, 0, 0.1796], ["Ta", "4i", 0.1896, 0, 0.5996], ["Ni", "4i", 0.2862, 0, 0.1549], ["Si", "4i", 0.3497, 0, 0.9335], ["Si", "4i", 0.475, 0, 0.6129]], "relaxed_in": "r²SCAN", "starting_structure": "a calculated one from the Open Quantum Materials Database"}, "values": {"unscreened_plasma_energy_of_free_electrons_eV": 2.83, "least_unscreened_plasma_energy_over_polarisations_eV": 2.38, "polarisation_of_plasmon_and_onset": "in the direction in which the crystal conducts best", "lowest_plasmon_eV": 19.88, "interband_onset_eV": null, "reflectance_percent": {"450 nm": 47, "550 nm": 48, "633 nm": 50, "650 nm": 51}, "permittivity_at_633_nm": {"ε1": 5.6, "ε2": 20}, "interband_ε2": {"0.5 eV": 56, "0.75 eV": 30, "1 eV": 23, "1.25 eV": 24, "1.5 eV": 24, "2 eV": 20, "3 eV": 16, "5 eV": 12}, "colour_CIELAB": {"L*": 75, "a*": 1, "b*": 2, "C*": 2}, "sunlight_absorbed_by_an_opaque_piece_percent": 48, "daylight_through_a_10_nm_film_percent": 24, "width_of_hyperbolic_range_eV": 0.0, "absorption_of_a_small_sphere_in_water_um2_per_um3": {"400 to 700 nm": 12, "700 to 1350 nm": 4.7}, "mean_interband_ε2_from_800_to_2500_nm": 28}, "ground_state": {"method": "r²SCAN", "program": "dft", "energy_above_hull_meV_per_atom": 34, "magnetic_order": "none"}, "notes_on_the_results": {"notes": ["The free electrons' plasma energy is 2.83 eV (3.4 at 10° from c, 2.7 nearly perpendicular to the bc plane and 2.4 along b). The plasmon is given for light polarised in the direction in which the crystal conducts best. That polarisation's ε₁ first rises through zero at 1.09 eV, but with an ε₂ of 21 that is too damped to count as a plasmon. The lowest zero that is sharp, or has little loss, is the plasmon at 19.88 eV.", "For light polarised in the direction in which the crystal conducts best, the ε₂ of the transitions between bands is already over 1 at 0.3 eV, the lowest energy that is looked at, so no onset is given. A clear window, in which it stays under 1 just above the plasmon, is looked for only where the plasmon lies under 5 eV.", "At 633 nm, depending on the polarisation, the reflectance runs from 47 to 54%, a contrast of 6 points by the unrounded values.", "The absorption of a small sphere of it in water has no strong, clear peak between 0.5 and 5 eV, but rises to 38 μm² per μm³ by 5 eV. The sphere's plasmon needs ε₁ near −3.5 and a small ε₂.", "From 5.90 eV to 7.07 eV, ε₁ is negative for one polarisation and positive for another, and that is the widest of several such stretches. But to count as hyperbolic it has to be larger in size than ε₂ in both, and no such range is 0.05 eV wide. Within that stretch it comes nearest at 6.28 eV, where ε is −1.2 + 9.6i at 52° from a and 0.83 + 9.9i at 24° from c."]}, "run_times": {"this_property": ["r²SCAN single point with independent-particle optics (10 atoms, 480 k-points, 240-point k-mesh for the optics, 142 bands, k·p interpolation between the k-points): 52 s on 16 vCPUs (AMD EPYC)."]}}